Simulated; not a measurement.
{"formula": "Ti2IrTe6", "space_group": "C2/m", "property": "Bader charges", "method": {"name": "r²SCAN+rVV10, with Bader's analysis of the density", "program": "our DFT code", "known_error": "In our tests on over 100 crystals, our DFT code's and VASP's mean charges of an element differed by 0.01 e in the median, and by about 0.3 e at most, in perchlorates, where our DFT code's match a calculation with all the electrons."}, "notes": ["Sites are numbered by element in the order of the structure's list, and are given only where an element's atoms differ by 0.05 e or more.", "A Bader charge is not an oxidation state: in a salt it's usually smaller, and in an alloy it also counts how the atoms share the space.", "Our own script averages the atoms' charges, and gives any maximum of the density on a bond between two like atoms of a non-metal or metalloid to those atoms.", "Electrons between the atoms, as in an electride, count as an atom's unless the density has a maximum there.", "The values leave out spin–orbit coupling."], "structure": {"cell": {"a": 17.195, "b": 3.797, "c": 8.069, "beta": 112.13}, "sites": [["Ti", "4i", 0.3446, 0, 0.6905], ["Ir", "2a", 0, 0, 0], ["Te", "4i", 0.1685, 0, 0.0784], ["Te", "4i", 0.1652, 0, 0.5678], ["Te", "4i", 0.4913, 0, 0.229]], "relaxed_in": "r²SCAN+rVV10", "starting_structure": "a calculated one from the Alexandria database"}, "values": {"mean_charges_e": {"Ti": 1.47, "Ir": -0.41, "Te": -0.42}, "charges_of_unlike_sites_e": {"Te1": -0.42, "Te2": -0.72, "Te3": -0.13}, "mean_basin_volumes_Å3": {"Ti": 10.8, "Ir": 19.8, "Te": 33.8}}, "ground_state": {"method": "r²SCAN+rVV10", "program": "our DFT code", "energy_above_hull_meV_per_atom": 45, "magnetic_order": "none"}, "run_times": {"this_property": ["Our DFT code, r²SCAN+rVV10 single point with Bader charges (9 atoms, 405 k-points): 19 s on 16 vCPUs (AMD EPYC)."]}}